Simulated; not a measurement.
{"formula": "RbBF4", "space_group": "Cmcm", "property": "refractive index and optical absorption", "method": {"name": "r²SCAN by independent particles, moved to HSE06's gap, without excitons, local fields, phonons or spin–orbit coupling", "program": "dft", "known_error": "In our tests on 54 crystals with direct gaps over 1.2 eV, it missed the refractive index measured below the gap by 3% on average, while Abbe numbers were about a quarter too high, and absorption near the edge was often only half the measured."}, "notes": ["The onsets rest on HSE06's gap, which is too narrow in such halides, and leave out excitons, which lower a real edge and so take back part of that error. In our tests on five, that gap lay from 1.5 eV under the measured edge of absorption to 0.3 above it.", "The remaining notes are on the crystal's structure and ground state.", "The gap of a halide in r²SCAN is typically 25 to 35% too narrow, by our tests."], "values": {"refractive_index_at_long_wavelengths": 1.31, "electronic_permittivity": 1.71, "refractive_index_at_589_nm": 1.31, "refractive_index_at_589_nm_by_polarisation": {"along a": 1.31, "along b": 1.32, "along c": 1.31}, "birefringence_at_long_wavelengths": 0.005, "birefringence_at_589_nm": 0.005, "abbe_number": 140, "onset_of_direct_absorption_at_1_per_μm_eV": 10.56, "onset_above_band_gap_eV": 0.79, "onset_of_direct_absorption_at_10_per_μm_eV": 11.09, "direct_absorption_at_589_nm_per_μm": 0, "efficiency_of_an_ideal_solar_cell_0.5_μm_thick_by_direct_absorption_percent": 0.0}, "measured": ["Measured on RbBF4 (Pnma): refractive index 1.333 (at 589 nm)."], "structure": {"cell": {"a": 7.726, "b": 7.054, "c": 7.932}, "sites": [["Rb", "4c", 0, 0.1825, 0.25], ["B", "4c", 0, 0.6808, 0.25], ["F", "8f", 0, 0.2032, 0.6064], ["F", "8g", 0.1476, 0.5651, 0.25]], "relaxed_in": "r²SCAN", "starting_structure": "a guess, made by putting other elements into another crystal's structure, and relaxing or resizing it with learned potentials"}, "ground_state": {"method": "r²SCAN", "program": "dft", "energy_above_hull_meV_per_atom": 27, "magnetic_order": "none"}, "notes_on_the_results": {"notes": ["Every transition is moved up by 1.32 eV, which makes the least direct gap 9.79 eV, as in HSE06. The band gap in HSE06 is 9.77 eV, and without phonons nothing is absorbed between the two.", "The transition across r²SCAN's least direct gap, at Γ, is weak: its Kane energy 2|p|²/m is 0.03 eV, as a mean over polarisations (0.04 along a, 0.00 along b and 0.05 along c). That is summed over the 3 transitions within about 0.03 eV of the lowest. The first transition at that point whose mean Kane energy is 1 eV or more lies 0.78 eV higher.", "Direct absorption that is under 1 per μm, but can still matter in a thick piece, begins at the least direct gap of 9.79 eV.", "The polarisations' onsets lie close together: their spread, from where one reaches 1 per μm to where all do, is 0.05 eV.", "Up to 17 eV, the mean ε₂, smoothed by 0.1 eV, has peaks of 0.71 at 13.8 eV, 0.78 at 14.7 eV and 0.77 at 15.5 eV.", "The remaining notes are on the crystal's structure and ground state.", "The crystal lies 27 meV per atom above another structure of this formula, a measured one (COD 9012413) in space group Pnma."]}, "run_times": {"this_property": ["HSE06 single point (12 atoms, 32 k-points): 10 s on 16 vCPUs (Intel Xeon).", "r²SCAN single point with independent-particle optics (12 atoms, 72 k-points, 36-point k-mesh for the optics, 93 bands, k·p interpolation between the k-points): 61 s on 4 vCPUs (Intel Xeon).", "r²SCAN single point with independent-particle optics (12 atoms, 72 k-points, 1 k-point for the optics, 35 empty bands): 8 s on 4 vCPUs (Intel Xeon).", "Together these used 7.3 vCPU-minutes."]}}